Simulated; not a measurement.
{"formula": "PdPtF6", "space_group": "P2_1/c", "property": "Bader charges", "method": {"name": "r²SCAN, with Bader's analysis of the density", "program": "our DFT code", "known_error": "In our tests on over 100 crystals, our DFT code's and VASP's mean charges of an element differed by 0.01 e in the median, and by about 0.3 e at most, in perchlorates, where our DFT code's match a calculation with all the electrons."}, "notes": ["A Bader charge is not an oxidation state: in a salt it's usually smaller, and in an alloy it also counts how the atoms share the space.", "Our own script averages the atoms' charges, and gives any maximum of the density on a bond between two like atoms of a non-metal or metalloid to those atoms.", "The values leave out spin–orbit coupling.", "The remaining notes are on the crystal's structure and ground state.", "r²SCAN can choose the wrong magnetic order, or give one to a crystal that really has none."], "caution": "The crystal's structure or ground state is in some doubt; see the notes after the results.", "structure": {"cell": {"a": 5.101, "b": 5.581, "c": 9.1, "beta": 123.21}, "sites": [["Pd", "2a", 0, 0, 0], ["Pt", "2d", 0.5, 0, 0.5], ["F", "4e", 0.1112, 0.165, 0.4284], ["F", "4e", 0.2836, 0.6931, 0.4306], ["F", "4e", 0.4106, 0.0458, 0.2642]], "relaxed_in": "r²SCAN", "starting_structure": "a calculated one from the Alexandria database"}, "values": {"mean_charges_e": {"Pd": 1.41, "Pt": 2.05, "F": -0.58}, "mean_basin_volumes_Å3": {"Pd": 14.7, "Pt": 12.3, "F": 13.4}}, "ground_state": {"method": "r²SCAN", "program": "our DFT code", "energy_above_hull_meV_per_atom": 11, "magnetic_order": "ferromagnetic"}, "notes_on_the_results": {"notes": ["The remaining notes are on the crystal's structure and ground state.", "The crystal lies 11 meV per atom above another structure of this formula, a measured one (COD 1538920) in space group R-3.", "Without a U, the gap in r²SCAN of a compound with moments on an open d shell can be several times too narrow."]}, "run_times": {"this_property": ["Our DFT code, r²SCAN single point with Bader charges (16 atoms, 180 k-points, spin-polarised): 16 s on 16 vCPUs (AMD EPYC)."]}}